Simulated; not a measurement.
{"formula": "LaRuBN", "space_group": "P4/nmm", "property": "surface energy and work function", "of": {"face": "(1 1 0)", "termination": "half a plane of LaBN, with Ru at 1.33 Å beneath it as cut"}, "method": {"name": "r²SCAN on a slab", "program": "dft", "known_error": "In our r²SCAN tests, work functions were 0.2 eV too low on average and up to 0.7 (37 faces of 16 crystals), and five elements' mean surface energies within 21% of measurement; compounds' are untested."}, "notes": ["The surface stress is rough: in our test on one face of a metal, it went from 0.8 to 1.9 N/m with the mesh and the thickness.", "The cut leaves half of one plane on each side, and a face that ends in a whole plane can have very different values.", "The cut breaks 14.3 La–La (3.77 to 3.78 Å), 9.5 La–N (2.67 Å), 9.5 La–Ru (3.21 Å), 9.5 Ru–B (2.27 Å) and 4.8 Ru–Ru (2.67 Å) bonds per nm², besides 9.5 La–B (2.99 Å) contacts, for the two new faces together.", "The slab is bare and stoichiometric. A learned potential (PET-OMat) chose its cut and starting positions, from which r²SCAN relaxed it. A reconstruction may have been missed, and no other thickness was tried."], "caution": "Some of these results are doubtful; see the notes after them.", "values": {"surface_energy_J_per_m2": 1.34, "work_function_eV": 2.88, "tensile_surface_stress_averaged_over_directions_N_per_m": 2.3, "outer_atoms_move_out_from_slab_middle_A": {"La": -0.15, "B": -0.38, "N": -0.11}}, "structure": {"origin_choice": 2, "cell": {"a": 3.774, "c": 7.87}, "sites": [["La", "2c", 0.25, 0.25, 0.3297], ["Ru", "2a", 0.75, 0.25, 0], ["B", "2c", 0.25, 0.25, 0.8407], ["N", "2c", 0.25, 0.25, 0.6534]], "relaxed_in": "r²SCAN", "starting_structure": "a calculated one, made by putting other elements into a structure from the Materials Project or the Crystallography Open Database and relaxing it with the learned potential PET-OMat", "slab": {"atoms": 64, "thickness_A": 10.7, "surface_cell": {"a": 5.34, "b": 15.74, "gamma": 90.0}}}, "ground_state": {"method": "r²SCAN", "program": "dft", "energy_above_hull_meV_per_atom": 15, "magnetic_order": "antiferromagnetic", "kind_of_order_is_decided_in_this_method": false}, "notes_on_the_results": {"notes": ["The slab loses the crystal's weak moments, of up to 0.18 μB, so its energy is counted from the crystal without them. A run can lose moments even where they would lower its energy, so a slab with moments may be lower.", "Another cut of this face gives 1.33 J/m², as the mean of its two sides.", "Another cut of this face gives 1.25 J/m².", "The remaining notes are on the crystal's structure and ground state.", "The magnetic order is undecided, since the lowest states are too close to rank with confidence. Only some starts reach its moments, and DFT often gives such a metal moments that the real one lacks, so this one's may not be real."]}, "run_times": {"this_property": ["The learned potential PET-OMat, first guess at the structure, which DFT may not use (16 atoms): 7 s on 4 vCPUs (AMD EPYC).", "The learned potential PET-OMat, screening and relaxations of candidate slabs, 4 runs: from 43 s (at most 96 atoms, 1 face) to 3.0 min (at most 96 atoms, 10 faces) on 16 vCPUs, summing to 6.5 min.", "r²SCAN relaxation in a fixed cell, 7 runs (spin-polarised, cell with vacuum): from 19 s (16 atoms, 100 k-points, 5 steps) to 7.5 min (64 atoms, 21 k-points, 7 steps) on 16 vCPUs, summing to 28 min.", "r²SCAN single point (16 atoms, 225 k-points, cell with vacuum): 50 s on 4 vCPUs (Intel Xeon).", "r²SCAN single point, 12 runs: from 16 s (16 atoms, 1,125 k-points, spin-polarised) to 5.0 min (64 atoms, 44 k-points, spin-polarised, cell with vacuum) on 16 vCPUs, summing to 19 min.", "Together these used 14 vCPU-hours.", "These runs were for 5 cuts of its faces together."]}}